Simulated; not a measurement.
{"formula": "MnCN2", "space_group": "R-3m", "property": "effective masses", "method": {"name": "r²SCAN without spin–orbit coupling or phonons, as the bare bands' conductivity masses, averaged over each edge's carriers at 300 K", "program": "The DFT code and BoltzTraP2 26.3.1", "known_error": "We have no test on magnets, whose masses depend strongly on the functional."}, "notes": ["A carrier's mass is the harmonic mean over directions.", "The distance to the next band is the least at one k-point, among the states within 0.1 eV of the edge.", "The moments are held in their order, which a real crystal may have lost at 300 K. Another order, even of nearly the same energy, can halve or double a heavy mass.", "The remaining notes are on the crystal's structure and ground state.", "A real form can lie above another if it is made at high pressure or temperature. DFT can also misrank two forms, as r²SCAN puts rutile above anatase, and hcp Co above bcc.", "r²SCAN can choose the wrong magnetic order, or give one to a crystal that really has none."], "caution": "Some of these results are doubtful; see the notes after them.", "values": {"electron_mass_mₑ": 1.5, "electron_masses_by_direction_mₑ": {"in the ab plane": 1.3, "along c": 2.2}, "electron_density_of_states_mass_mₑ": 3.4, "effective_density_of_conduction_states_at_300_K_per_cm3": 1.6e+20, "distance_to_the_next_conduction_band_of_its_spin_eV": 1.37, "hole_mass_mₑ": 0.83, "hole_masses_by_direction_mₑ": {"in the ab plane": 1.4, "along c": 0.47}, "hole_density_of_states_mass_mₑ": 1.7, "effective_density_of_valence_states_at_300_K_per_cm3": 5.5e+19, "distance_to_the_next_valence_band_of_its_spin_eV": 0.0}, "structure": {"cell": {"a": 3.325, "c": 14.279}, "sites": [["Mn", "3a", 0, 0, 0], ["C", "3b", 0, 0, 0.5], ["N", "6c", 0, 0, 0.4139]], "relaxed_in": "r²SCAN", "starting_structure": "a measured one from the Crystallography Open Database"}, "ground_state": {"method": "r²SCAN", "program": "dft", "energy_above_hull_meV_per_atom": 6, "magnetic_order": "antiferromagnetic"}, "notes_on_the_results": {"notes": ["Two bands of one spin meet at the valence top.", "The gap of these bands, 1.92 eV, is well under HSE06's, 3.33, so their edges may be other states than the real ones, or have other shapes.", "The magnetic cell is twice as large as the crystal's primitive cell. That folds the bands, so the next band can be the same one, brought from another wavevector.", "The remaining notes are on the crystal's structure and ground state.", "The crystal lies 6 meV per atom above another structure of this formula, one from our own calculations in space group P6_3/mmc.", "Without a U, the gap in r²SCAN of a compound with moments on an open d shell can be several times too narrow."]}, "run_times": {"this_property": ["r²SCAN single point with band energies, 2 runs (8 atoms, 432 k-points, spin-polarised): 9 s (bands at 7 k-points) and 10 s (bands at 72 k-points) on 4 vCPUs (Intel Xeon).", "r²SCAN single point with band energies, 4 runs (8 atoms, 432 k-points, spin-polarised): from 6 s (bands at 262 k-points) to 8 s (bands at 320 k-points) on 16 vCPUs (AMD EPYC), summing to 27 s.", "BoltzTraP2, band interpolation and Boltzmann transport (8 atoms, 6 bands, 556 irreducible k-points): 51 s on 4 vCPUs (AMD EPYC).", "Together these used 12 vCPU-minutes."]}}